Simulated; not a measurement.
{"formula": "Rb3NaAg2Sb2", "space_group": "Pm", "property": "electric field gradients and quadrupole couplings", "method": {"name": "r²SCAN+rVV10", "program": "dft", "known_error": "In our tests on 74 crystals, 83 quadrupole couplings of various elements lay typically 10% from the measured ones, and within 25% four times in five, though small ones can be far off."}, "notes": ["The gradients are for atoms at rest. Vzz is the tensor's principal value of largest size. A coupling is the size of eQVzz/h, for the isotope's tabulated quadrupole moment Q (Stone, IAEA, INDC(NDS)-0833, 2021). A site's number counts its element's sites in the structure's order.", "Spin–orbit coupling is left out, which can move the gradients at and beside Sb. In our tests it moved some heavy elements' by next to nothing, and Bi's in Bi₂Se₃ by over half.", "The remaining notes are on the crystal's structure and ground state.", "The gap in r²SCAN+rVV10 is typically 20 to 30% too narrow, by our tests."], "structure": {"cell": {"a": 6.447, "b": 6.161, "c": 7.113, "beta": 103.3}, "sites": [["Rb", "1a", 0, 0, 0], ["Rb", "1a", 0.3707, 0, 0.6761], ["Rb", "1b", 0.1056, 0.5, 0.3576], ["Na", "1b", 0.7384, 0.5, 0.6705], ["Ag", "2c", 0.5543, 0.2447, 0.1935], ["Sb", "1a", 0.8134, 0, 0.4631], ["Sb", "1b", 0.3323, 0.5, 0.9114]], "relaxed_in": "r²SCAN+rVV10", "starting_structure": "a calculated one from the Open Quantum Materials Database"}, "values": {"sites": {"Rb1": {"Vzz_1e21_V_per_m2": -2.89, "asymmetry": 0.15, "isotope": "87Rb", "quadrupole_coupling_size_MHz": 9.33, "highest_NQR_line_MHz": 4.68}, "Rb2": {"Vzz_1e21_V_per_m2": 2.18, "asymmetry": 0.74, "isotope": "87Rb", "quadrupole_coupling_size_MHz": 7.05, "highest_NQR_line_MHz": 3.83}, "Rb3": {"Vzz_1e21_V_per_m2": -3.4, "asymmetry": 0.28, "isotope": "87Rb", "quadrupole_coupling_size_MHz": 11.0, "highest_NQR_line_MHz": 5.55}, "Na": {"Vzz_1e21_V_per_m2": 0.51, "asymmetry": 0.02, "isotope": "23Na", "quadrupole_coupling_size_MHz": 1.29, "highest_NQR_line_MHz": 0.647}, "Ag": {"Vzz_1e21_V_per_m2": -18.8, "asymmetry": 0.21}, "Sb1": {"Vzz_1e21_V_per_m2": -13.4, "asymmetry": 0.06, "Vzz_axis": "at 87° to its shortest bond (to Ag)", "isotope": "121Sb", "quadrupole_coupling_size_MHz": 176, "highest_NQR_line_MHz": 52.8}, "Sb2": {"Vzz_1e21_V_per_m2": 8.34, "asymmetry": 0.23, "Vzz_axis": "at 41° to its shortest bond (to Ag)", "isotope": "121Sb", "quadrupole_coupling_size_MHz": 109, "highest_NQR_line_MHz": 32.5}}}, "ground_state": {"method": "r²SCAN+rVV10", "program": "dft", "energy_above_hull_meV_per_atom": 29, "magnetic_order": "none"}, "notes_on_the_results": {"notes": ["By Löwdin's projections, Sb1's p orbital along the axis of Vzz holds 1.64 electrons, and the two across it 1.45 each on average; Sb2's p orbital along the axis of Vzz holds 1.45 electrons, and the two across it 1.53 each on average. These counts move charge from anions to cations, so they compare only between sites with like neighbours, and to about 0.03 electron. In our tests an imbalance of under 0.2 electron followed the gradient poorly."]}, "run_times": {"this_property": ["r²SCAN+rVV10 single point with electric field gradients (8 atoms, 150 k-points): 34 s on 4 vCPUs (Intel Xeon).", "r²SCAN+rVV10 single point (8 atoms, 150 k-points): 54 s on 4 vCPUs (Intel Xeon).", "Together these used 5.9 vCPU-minutes."]}}